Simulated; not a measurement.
{"formula": "InAlRuO6", "space_group": "P-31c", "property": "magnetocrystalline anisotropy and orbital moments", "method": {"name": "r²SCAN with spin–orbit coupling, by second variation with a local stand-in for r²SCAN's exchange–correlation kernel in the spins' response", "program": "dft", "known_error": "On 20 ferromagnetic metals in our tests, given their measured structures and orders, it had the measured easy direction for 15 and the anisotropy constant within a factor of two for 10, but another order can reverse its sign."}, "notes": ["These values belong to the calculated collinear order, which may well not be the real one, and another order would have others.", "The finest k-mesh has 2,048 points, with 113 empty bands and a smearing of 0.1 eV.", "The remaining notes are on the crystal's structure and ground state.", "Without a U, r²SCAN can turn an insulating oxide or halide with moments into a metal.", "r²SCAN can give a metal moments that are too large, or that the real one lacks, and can choose the wrong order."], "caution": "The crystal's structure or ground state is in some doubt; see the notes after the results.", "structure": {"cell": {"a": 4.969, "c": 9.088}, "sites": [["In", "2b", 0, 0, 0], ["Al", "2c", "1/3", "2/3", 0.25], ["Ru", "2d", "2/3", "1/3", 0.25], ["O", "12i", 0.0039, 0.3612, 0.137]], "relaxed_in": "r²SCAN", "starting_structure": "a calculated one from the Alexandria database"}, "values": {"anisotropy_constant_MJ_per_m3": null}, "ground_state": {"method": "r²SCAN", "program": "dft", "energy_above_hull_meV_per_atom": 50, "magnetic_order": "ferromagnetic"}, "notes_on_the_results": {"notes": ["None of the figures below is given as a value, since it is an oxide or a halide that comes out as a metal, which is often false and then spoils the anisotropy.", "Spin–orbit coupling is added to the collinear state by second variation. In r²SCAN the spin moments within atomic spheres are Ru 1.15, O 0.06 μB. The net spin moment gives μ₀M = 0.24 T.", "The easy axis comes out as c. Spins at right angles to it, along [1 −1 0], cost 0.061 meV per magnetic atom more, so K = 0.101 MJ/m³, to within about 0.013 from the k-points and their smearing.", "Orbital moments within atomic spheres, in second variation, with the spins along c and then along [1 −1 0], and positive where parallel to the atom's spin: Ru −0.034 and −0.046 μB.", "The remaining notes are on the crystal's structure and ground state.", "The Ru ions lie on a symmetry axis and, by a rough count from the net moment, may have their d level partly filled. Uniform strains that split it led to no clearly lower state, but no run started from a Jahn–Teller distortion that alternates from ion to ion. So r²SCAN could have missed a gap that needs such a distortion, or an order of the orbitals or charges.", "The ground state leaves out spin–orbit coupling, which is strong on Ru, and can change or remove the moments, and with them the order and any gap."]}, "run_times": {"this_property": ["r²SCAN single point with force-theorem magnetic anisotropy, 2 runs (18 atoms, 256 k-points, spin-polarised): 38 s and 94 s (2,048-point k-mesh for the non-self-consistent bands) on 16 vCPUs (AMD EPYC).", "pymatgen, Ewald sums of magnetic dipoles: 1 s on 4 vCPUs (AMD EPYC).", "Together these used 35 vCPU-minutes."]}}